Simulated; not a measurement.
{"series": "cyclo[C(C(CH3)2)CHCHC(CH3)CHCH]* → cyclo[C(C(CH2)(CH3))CHCHC(CH3)CHCH]* + H*, on the clean faces of conductors", "what_changes": "the face", "about": "These values are gathered from the members' own records, and the series may have further members that aren't given here. A pair of members is compared in the methods that have both. The methods disagree on it if two put it in opposite orders, each by more than any stated margin, and it's otherwise too close to tell if one is within that margin. Signs are counted likewise. A percentage is null where the mean size is within the margin. Agreement between methods doesn't show that they're right.", "quantities": [{"quantity": "the reaction's energy, in eV", "methods_and_checks": ["Plane-wave PAW DFT. rev-vdW-DF2 made the structures and vibrations, from starts that learned potentials proposed, and r²SCAN+rVV10, optB88-vdW and RPBE are single points on those structures. optB88-vdW is close kin to rev-vdW-DF2, so their agreement shows little, and RPBE has no dispersion, so it binds large fragments too weakly. A star marks what is adsorbed. Each fragment is alone in its cell on a clean face, where a film that grows is crowded and rough. Energies are electronic, with no zero-point energy unless they say so. Against 9 binding energies of H, O and small molecules on Ru, Rh and Ir, derived from measurements, the mean absolute error was 0.33 eV (29% of the mean size) in rev-vdW-DF2, 0.49 (43%) in r²SCAN+rVV10, 0.33 (29%) in optB88-vdW and 0.29 (25%) in RPBE. In rev-vdW-DF2, all of them were too strong. RPBE's error is mostly that of NH₃ and two alkanes, which it binds too weakly or not at all. In rev-vdW-DF2, 7 differences between them of over 0.2 eV (0.61 on average) were 25% off, and 100% had the right sign. So rev-vdW-DF2 missed our pass mark (0.2 eV and 25%, with differences under 50% off and 85% right in sign). Trends between faces are barely tested. No measured case had a halogen, a precursor or a large ligand, or was on Mo or a compound."], "members": [{"member": "Ru(0001)", "rev-vdW-DF2": -0.49, "r²SCAN+rVV10": -0.57, "optB88-vdW": -0.33, "RPBE": -0.31}, {"member": "Ru(10-11)", "rev-vdW-DF2": -0.65, "r²SCAN+rVV10": -0.76, "optB88-vdW": -0.52, "RPBE": -0.49}], "agreement": {"margin": 0.05, "all methods but RPBE": {"on_each_member's_sign": {"agree": 2, "disagree": 0}, "on_each_pair's_order": {"agree": 1, "disagree": 0}}, "all methods": {"on_each_member's_sign": {"agree": 2, "disagree": 0}, "on_each_pair's_order": {"agree": 1, "disagree": 0}}, "r²SCAN+rVV10 against rev-vdW-DF2": {"on_each_member's_sign": {"agree": 2, "disagree": 0}, "on_each_pair's_order": {"agree": 1, "disagree": 0}, "mean_difference": -0.095, "mean_absolute_difference_as_percent_of_the_mean_size": 16.7, "mean_absolute_difference_in_changes_between_members_as_percent_of_their_mean_size": 18.8}, "optB88-vdW against rev-vdW-DF2": {"on_each_member's_sign": {"agree": 2, "disagree": 0}, "on_each_pair's_order": {"agree": 1, "disagree": 0}, "mean_difference": 0.145, "mean_absolute_difference_as_percent_of_the_mean_size": 25.4, "mean_absolute_difference_in_changes_between_members_as_percent_of_their_mean_size": 18.7}, "RPBE against rev-vdW-DF2": {"on_each_member's_sign": {"agree": 2, "disagree": 0}, "on_each_pair's_order": {"agree": 1, "disagree": 0}, "mean_difference": 0.17, "mean_absolute_difference_as_percent_of_the_mean_size": 29.8, "mean_absolute_difference_in_changes_between_members_as_percent_of_their_mean_size": 12.5}}}, {"quantity": "the barrier, as the rise from the reactants to the highest of them, the top and the products, in eV", "methods_and_checks": ["Plane-wave PAW DFT. rev-vdW-DF2 made the structures and vibrations, from starts that learned potentials proposed, and r²SCAN+rVV10, optB88-vdW and RPBE are single points on those structures. optB88-vdW is close kin to rev-vdW-DF2, so their agreement shows little, and RPBE has no dispersion, so it binds large fragments too weakly. A star marks what is adsorbed. Each fragment is alone in its cell on a clean face, where a film that grows is crowded and rough. Energies are electronic, with no zero-point energy unless they say so. Against 15 barriers of small molecules on Ru, Rh, Ir and NiAl, derived from measurements (three are those of functionals that match molecular beams, one of them RPBE), the mean absolute error was 0.41 eV (46% of the mean size) in rev-vdW-DF2, 0.50 (55%) in r²SCAN+rVV10, 0.35 (39%) in optB88-vdW and 0.16 (18%) in RPBE. On average rev-vdW-DF2 put the 7 from the gas 0.56 eV (77%) too low, the 5 splittings on the surface 0.29 eV (31%) too low and the 3 recombinations 0.28 eV (22%) too high. In rev-vdW-DF2, 29 differences between them of over 0.2 eV (0.87 on average) were 58% off, and 86% had the right sign. So rev-vdW-DF2 missed our pass mark (0.2 eV and 25%, with differences under 50% off and 85% right in sign). RPBE met it. Trends between faces are barely tested. No measured case had a halogen, a precursor or a large ligand, or was on Mo or a silicide."], "members": [{"member": "Ru(0001)", "rev-vdW-DF2": 0.64, "r²SCAN+rVV10": 0.68, "optB88-vdW": 0.73, "RPBE": 0.73}, {"member": "Ru(10-11)", "rev-vdW-DF2": 0.25, "r²SCAN+rVV10": 0.21, "optB88-vdW": 0.37, "RPBE": 0.4}], "agreement": {"margin": 0.05, "all methods but RPBE": {"on_each_member's_sign": {"agree": 2, "disagree": 0}, "on_each_pair's_order": {"agree": 1, "disagree": 0}}, "all methods": {"on_each_member's_sign": {"agree": 2, "disagree": 0}, "on_each_pair's_order": {"agree": 1, "disagree": 0}}, "r²SCAN+rVV10 against rev-vdW-DF2": {"on_each_member's_sign": {"agree": 2, "disagree": 0}, "on_each_pair's_order": {"agree": 1, "disagree": 0}, "mean_difference": 0.0, "mean_absolute_difference_as_percent_of_the_mean_size": 9.0, "mean_absolute_difference_in_changes_between_members_as_percent_of_their_mean_size": 20.5}, "optB88-vdW against rev-vdW-DF2": {"on_each_member's_sign": {"agree": 2, "disagree": 0}, "on_each_pair's_order": {"agree": 1, "disagree": 0}, "mean_difference": 0.105, "mean_absolute_difference_as_percent_of_the_mean_size": 23.6, "mean_absolute_difference_in_changes_between_members_as_percent_of_their_mean_size": 7.7}, "RPBE against rev-vdW-DF2": {"on_each_member's_sign": {"agree": 2, "disagree": 0}, "on_each_pair's_order": {"agree": 1, "disagree": 0}, "mean_difference": 0.12, "mean_absolute_difference_as_percent_of_the_mean_size": 27.0, "mean_absolute_difference_in_changes_between_members_as_percent_of_their_mean_size": 15.4}}}]}